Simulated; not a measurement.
{"formula": "Y2AgGe", "space_group": "P2_1/m", "property": "electric field gradients and quadrupole couplings", "method": {"name": "r²SCAN", "program": "dft", "known_error": "In our tests on 74 crystals, none a known magnet or with a U, 83 quadrupole couplings lay typically 10% from the measured ones, but small ones can be far off, and in four salts with nearly degenerate d orbitals Fe's Mössbauer splittings were mostly 1.6 to 3 times too large."}, "notes": ["The gradients are for atoms at rest. Vzz is the tensor's principal value of largest size. A coupling is the size of eQVzz/h, for the isotope's tabulated quadrupole moment Q (Stone, IAEA, INDC(NDS)-0833, 2021). A site's number counts its element's sites in the structure's order.", "The gradients are those of the magnetic state, whose order, uneven filling of the orbitals or slight distortion can give a site a gradient or an asymmetry that the structure's symmetry forbids. Where it makes a site's atoms differ, the largest is given. An NQR line leaves out the hyperfine field of that order, which would split it."], "caution": "Some of these results are doubtful; see the notes after them.", "structure": {"cell": {"a": 5.99, "b": 4.359, "c": 7.805, "beta": 109.59}, "sites": [["Y", "2e", 0.2026, 0.25, 0.4239], ["Y", "2e", 0.2167, 0.25, 0.9311], ["Ag", "2e", 0.6502, 0.25, 0.7829], ["Ge", "2e", 0.6634, 0.25, 0.2919]], "relaxed_in": "r²SCAN", "starting_structure": "a calculated one from the Alexandria database"}, "values": {"sites": {"Y1": {"Vzz_1e21_V_per_m2": -0.99, "asymmetry": 0.5}, "Y2": {"Vzz_1e21_V_per_m2": 1.2, "asymmetry": 0.45}, "Ag": {"Vzz_1e21_V_per_m2": 13.9, "asymmetry": 0.52}, "Ge": {"Vzz_1e21_V_per_m2": 0.98, "asymmetry": 0.41, "Vzz_axis": "at 56° to its shortest bond (to Ag)", "isotope": "73Ge", "quadrupole_coupling_size_MHz": 4.66, "highest_NQR_line_MHz": 0.766}}}, "ground_state": {"method": "r²SCAN", "program": "dft", "energy_above_hull_meV_per_atom": 64, "magnetic_order": "ferromagnetic", "kind_of_order_is_decided_in_this_method": false}, "notes_on_the_results": {"notes": ["By Löwdin's projections, Ge's p orbital along the axis of Vzz holds 1.16 electrons, and the two across it 1.18 each on average. These counts move charge from anions to cations, so they compare only between sites with like neighbours, and to about 0.03 electron. In our tests an imbalance of under 0.2 electron followed the gradient poorly.", "At Y1, Y2 and Ag, a coarser mesh of k-points may change the gradient by up to a quarter, or by 0.04 × 10²¹ V/m² where it is small.", "The remaining notes are on the crystal's structure and ground state.", "DFT often gives a metal weak moments that the real one lacks, so this one's may not be real."]}, "run_times": {"this_property": ["r²SCAN single point with electric field gradients, 2 runs (8 atoms, spin-polarised): 52 s (960 k-points) and 2.1 min (2,080 k-points) on 16 vCPUs (AMD EPYC).", "r²SCAN single point (8 atoms, 480 k-points, spin-polarised): 32 s on 16 vCPUs (AMD EPYC).", "Together these used 56 vCPU-minutes."]}}